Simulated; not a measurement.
{"formula": "Ir3Zn5", "space_group": "Cmmm", "property": "optical response and colour of a metal", "method": {"name": "r²SCAN", "program": "dft", "known_error": "In our tests on 21 metals, its reflectance near 633 nm missed the measured one by 4 percentage points in the median, but by 19 to 28 in copper, TiN and AuAl₂, and in an earlier test by 38 in VN."}, "notes": ["The spectrum is that of independent particles, without local fields or spin–orbit coupling. The free electrons' damping isn't calculated, but taken as 0.1 eV. The transitions between bands are smeared by 0.1 eV, and their lifetimes, which would smooth peaks and dips, are left out.", "A reflectance is a flat surface's at normal incidence, and the colour is that of its mirror reflection in daylight. They and ε are means over polarisations. The film is free-standing and has that mean ε, and the sunlight is AM1.5G. The sphere is far smaller than the wavelength, and a value for a range is a mean over photon energy.", "The lowest plasmon is taken as the first energy at which ε₁ rises through zero with an ε₂ under 2, or under 5 if that zero is sharp. The strongest peak of energy loss can lie far higher. Over 8 eV ε₁ often grazes zero, so the plasmon can be many eV wide, and another zero could have counted. Its energy hasn't been tested against measurement."], "structure": {"cell": {"a": 7.227, "b": 7.559, "c": 4.002}, "sites": [["Ir", "2a", 0, 0, 0], ["Ir", "4j", 0, 0.2821, 0.5], ["Zn", "2b", 0.5, 0, 0], ["Zn", "4e", 0.25, 0.25, 0], ["Zn", "4h", 0.2223, 0, 0.5]], "relaxed_in": "r²SCAN", "starting_structure": "a calculated one from the Alexandria database"}, "values": {"unscreened_plasma_energy_of_free_electrons_eV": 4.72, "least_unscreened_plasma_energy_over_polarisations_eV": 4.0, "polarisation_of_plasmon_and_onset": "along a", "lowest_plasmon_eV": 15.68, "interband_onset_eV": null, "reflectance_percent": {"450 nm": 51, "550 nm": 53, "633 nm": 54, "650 nm": 54}, "permittivity_at_633_nm": {"ε1": -0.68, "ε2": 20}, "interband_ε2": {"0.5 eV": 102, "0.75 eV": 45, "1 eV": 30, "1.25 eV": 23, "1.5 eV": 18, "2 eV": 19, "3 eV": 11, "5 eV": 9.9}, "plasmonic_quality_−ε1/ε2_at_633_nm": 0.03, "colour_CIELAB": {"L*": 78, "a*": 0, "b*": 3, "C*": 3}, "sunlight_absorbed_by_an_opaque_piece_percent": 40, "daylight_through_a_10_nm_film_percent": 25, "width_of_hyperbolic_range_eV": 0.0, "absorption_of_a_small_sphere_in_water_um2_per_um3": {"400 to 700 nm": 17, "700 to 1350 nm": 6.2}, "mean_interband_ε2_from_800_to_2500_nm": 37}, "ground_state": {"method": "r²SCAN", "program": "dft", "energy_above_hull_meV_per_atom": 49, "magnetic_order": "none"}, "notes_on_the_results": {"notes": ["The free electrons' plasma energy is 4.72 eV (5.1 along a, 4.0 along b and 5.0 along c). The plasmon is given for light polarised along a, where the crystal conducts best. That polarisation's ε₁ first rises through zero at 3.79 eV, but with an ε₂ of 8.0 that is too damped to count as a plasmon. The lowest zero that is sharp, or has little loss, is the plasmon at 15.68 eV.", "Up to 8 eV, the mean ε₂ of the transitions between bands has a local peak of 9.9 at 4.9 eV. For light polarised along a, the ε₂ of the transitions between bands is already over 1 at 0.3 eV, the lowest energy that is looked at, so no onset is given. A clear window, in which it stays under 1 just above the plasmon, is looked for only where the plasmon lies under 5 eV.", "At 633 nm, by axis, ε is −7.0 + 22i along a, 0.74 + 19i along b and 4.2 + 18i along c. Depending on the polarisation, it reflects 62% along a, 52% along b and 49% along c, a contrast of 13 points.", "The absorption of a small sphere of it in water has no strong, clear peak between 0.5 and 5 eV, but rises to 44 μm² per μm³ by 5 eV. The sphere's plasmon needs ε₁ near −3.5 and a small ε₂.", "From 1.47 eV to 2.79 eV, ε₁ is negative for one polarisation and positive for another, and that is the widest of several such stretches. But to count as hyperbolic it has to be larger in size than ε₂ in both, and no such range is 0.05 eV wide. Within that stretch it comes nearest at 1.68 eV, where ε is −7.3 + 24i along a, 4.6 + 18i along b and −0.92 + 14i along c."]}, "run_times": {"this_property": ["r²SCAN single point with independent-particle optics (8 atoms, 504 k-points, 252-point k-mesh for the optics, 108 bands, k·p interpolation between the k-points): 63 s on 4 vCPUs (AMD EPYC)."]}}